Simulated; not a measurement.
{"formula": "V2O5", "space_group": "Pnma", "property": "effective masses", "method": {"name": "r²SCAN without spin–orbit coupling or phonons, as the bare bands' conductivity masses, averaged over each edge's carriers at 300 K", "program": "The DFT code and BoltzTraP2 26.3.1", "known_error": "In our tests against HSE06 with spin–orbit coupling, r²SCAN's mean masses were 8% off for the electrons of 12 semiconductors and 13% off for the holes of nine, which were mostly too light."}, "notes": ["A carrier's mass is the harmonic mean over directions.", "The distance to the next band is the least at one k-point, among the states within 0.1 eV of the edge.", "Coordinates of k are in the reciprocal axes of the conventional cell.", "The remaining notes are on the crystal's structure and ground state.", "A crystal with this formula and space group has been made, but this one began from another, predicted structure, and needn't have the same arrangement of atoms.", "The gap in r²SCAN is typically 20 to 30% too narrow, by our tests."], "caution": "The crystal's structure or ground state is in some doubt; see the notes after the results.", "values": {"electron_mass_mₑ": 1.8, "electron_masses_by_direction_mₑ": {"along b": 0.82, "along c": 3.7, "along a": 4.9}, "electron_density_of_states_mass_mₑ": 3.5, "effective_density_of_conduction_states_at_300_K_per_cm3": 1.6e+20, "conduction_bottom_at": "near k = (0, 0.4, 0)", "distance_to_the_next_conduction_band_eV": 0.0, "hole_mass_mₑ": 2.6, "hole_masses_by_direction_mₑ": {"along b": 1.6, "along c": 3.5, "along a": 4.3}, "hole_density_of_states_mass_mₑ": 4.1, "effective_density_of_valence_states_at_300_K_per_cm3": 2.1e+20, "valence_top_at": "zone-boundary point k = (0, 0, 0.5)", "distance_to_the_next_valence_band_eV": 0.0}, "structure": {"cell": {"a": 7.952, "b": 6.455, "c": 7.514}, "sites": [["V", "4c", 0.1193, 0.25, 0.1185], ["V", "4c", 0.3257, 0.25, 0.7349], ["O", "4c", 0.1394, 0.25, 0.6637], ["O", "4c", 0.2889, 0.25, 0.9782], ["O", "4c", 0.4464, 0.25, 0.5112], ["O", "8d", 0.1229, 0.0314, 0.2475]], "relaxed_in": "r²SCAN", "starting_structure": "a calculated one from the Materials Project"}, "ground_state": {"method": "r²SCAN", "program": "dft", "energy_above_hull_meV_per_atom": 19, "magnetic_order": "none"}, "notes_on_the_results": {"notes": ["Two bands meet at the valence top.", "The remaining notes are on the crystal's structure and ground state.", "The crystal lies 19 meV per atom above another structure of this formula, one from our own calculations in space group P4/n.", "Another structure of this formula, a measured one (COD 2020756) in space group Pmmn, lies 7 meV per atom below the crystal."]}, "run_times": {"this_property": ["r²SCAN single point with band energies, 6 runs (28 atoms, 36 k-points): from 11 s (bands at 36 k-points) to 48 s (bands at 320 k-points) on 16 vCPUs (AMD EPYC), summing to 2.7 min.", "r²SCAN single point with band energies (28 atoms, 36 k-points, bands at 2 k-points): 15 s on 4 vCPUs (AMD EPYC).", "BoltzTraP2, band interpolation and Boltzmann transport (28 atoms, 9 bands, 679 irreducible k-points): 17 s on 4 vCPUs (Intel Xeon).", "Together these used 46 vCPU-minutes."]}}